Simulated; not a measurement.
{"formula": "Y2Pd4GaSi3", "space_group": "P-4m2", "property": "plasma frequency and Fermi velocity", "method": {"name": "r²SCAN", "program": "The DFT code and BoltzTraP2 26.3.1", "known_error": "In our tests on 28 metals, its plasma frequencies missed the measured ones by 13% in the median and were mostly too high, most of all in the magnets Fe and FeSn, at 1.7 and 2.6 times the measured."}, "notes": ["BoltzTraP2 interpolated the bands from 1904 irreducible k-points. The sums over the Fermi surface are at 300 K, without spin–orbit coupling. The plasma frequency is Drude's, unscreened. All electrons are taken to have one mean free path λ, which isn't calculated. Correlations that make electrons heavier are left out."], "values": {"plasma_frequency_eV": 4.87, "rms_fermi_velocity_1e5_m_per_s": 5.84, "resistivity_times_mean_free_path_1e-16_ohm_m2": 12.8, "lowest_plasma_frequency_eV": 3.58, "highest_plasma_frequency_eV": 5.4, "resistivity_times_mean_free_path_along_best_axis_1e-16_ohm_m2": 10.4, "resistivity_times_mean_free_path_along_worst_axis_1e-16_ohm_m2": 23.8}, "structure": {"cell": {"a": 4.145, "c": 10.101}, "sites": [["Y", "2g", 0, 0.5, 0.2503], ["Pd", "1a", 0, 0, 0], ["Pd", "1b", 0.5, 0.5, 0], ["Pd", "2g", 0, 0.5, 0.635], ["Ga", "1c", 0.5, 0.5, 0.5], ["Si", "1d", 0, 0, 0.5], ["Si", "2g", 0, 0.5, 0.8692]], "relaxed_in": "r²SCAN", "starting_structure": "a calculated one from the Alexandria database"}, "ground_state": {"method": "r²SCAN", "program": "dft", "energy_above_hull_meV_per_atom": 21, "magnetic_order": "none"}, "notes_on_the_results": {"notes": ["The plasma frequency is 5.40 eV in the ab plane and 3.58 along c, with a root mean square of 4.87. On their own k-mesh, these sums have 0.46 states per eV and atom at the Fermi level.", "The resistivity times λ is 10.4 × 10⁻¹⁶ Ω m² in the ab plane and 23.8 along c, with a harmonic mean of 12.8."]}, "run_times": {"this_property": ["r²SCAN single point with band energies (10 atoms, 256 k-points, bands at 56 k-points): 37 s on 4 vCPUs (Intel Xeon).", "r²SCAN single point with band energies, 9 runs (10 atoms, 256 k-points): from 13 s (bands at 126 k-points) to 33 s (bands at 952 k-points) on 16 vCPUs (AMD EPYC), summing to 3.5 min.", "BoltzTraP2, band interpolation and Boltzmann transport, 5 runs (10 atoms, 7 bands): from 7 s (56 irreducible k-points) to 34 s (1,904 irreducible k-points) on 4 vCPUs (AMD EPYC), summing to 66 s.", "Together these used 62 vCPU-minutes."]}}